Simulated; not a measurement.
{"formula": "SrPd9As2", "space_group": "I4_1/amd", "property": "plasma frequency and Fermi velocity", "method": {"name": "r²SCAN", "program": "The DFT code and BoltzTraP2 26.3.1", "known_error": "In our tests on 28 metals, its plasma frequencies missed the measured ones by 13% in the median and were mostly too high, most of all in the magnets Fe and FeSn, at 1.7 and 2.6 times the measured."}, "notes": ["BoltzTraP2 interpolated the bands from 876 irreducible k-points. The sums over the Fermi surface are at 300 K, without spin–orbit coupling. The plasma frequency is Drude's, unscreened. All electrons are taken to have one mean free path λ, which isn't calculated. Correlations that make electrons heavier are left out."], "structure": {"origin_choice": 2, "cell": {"a": 10.976, "c": 6.728}, "sites": [["Sr", "4a", 0, 0.75, 0.125], ["Pd", "4b", 0, 0.25, 0.375], ["Pd", "32i", 0.1225, 0.0497, 0.1863], ["As", "8d", 0, 0, 0.5]], "relaxed_in": "r²SCAN", "starting_structure": "a calculated one from the Alexandria database"}, "values": {"plasma_frequency_eV": 3.02, "rms_fermi_velocity_1e5_m_per_s": 3.61, "resistivity_times_mean_free_path_1e-16_ohm_m2": 21.8, "lowest_plasma_frequency_eV": 2.26, "highest_plasma_frequency_eV": 4.15, "resistivity_times_mean_free_path_along_best_axis_1e-16_ohm_m2": 12.6, "resistivity_times_mean_free_path_along_worst_axis_1e-16_ohm_m2": 34.2}, "ground_state": {"method": "r²SCAN", "program": "dft", "energy_above_hull_meV_per_atom": 53, "magnetic_order": "none"}, "notes_on_the_results": {"notes": ["The plasma frequency is 2.26 eV in the ab plane and 4.15 along c, with a root mean square of 3.02. On their own k-mesh, these sums have 0.45 states per eV and atom at the Fermi level.", "The resistivity times λ is 34.2 × 10⁻¹⁶ Ω m² in the ab plane and 12.6 along c, with a harmonic mean of 21.8."]}, "run_times": {"this_property": ["r²SCAN single point with band energies, 10 runs (24 atoms, 108 k-points): from 36 s (bands at 29 k-points) to 2.6 min (bands at 320 k-points) on 16 vCPUs, summing to 17 min.", "BoltzTraP2, band interpolation and Boltzmann transport, 5 runs (24 atoms): from 3 s (12 bands, 60 irreducible k-points) to 9 s (12 bands, 876 irreducible k-points) on 4 vCPUs (AMD EPYC), summing to 26 s.", "Together these used 4.6 vCPU-hours."]}}